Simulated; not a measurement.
{"formula": "Sr2Pd3InSb4", "space_group": "P-4m2", "property": "Mössbauer parameters", "of": {"nucleus": "121Sb"}, "method": {"name": "r²SCAN+rVV10", "program": "dft", "known_error": "In our tests its isomer shifts missed 16 measured ones by 0.5 mm/s on average, and its quadrupole couplings missed 83 measured ones of various elements, three of them Sb's, by 10% in the median."}, "notes": ["The parameters are for atoms at rest. Velocities are for the γ ray of 37.13 keV. The coupling is eQVzz, for the ground level's tabulated quadrupole moment Q of −543 mb (Stone, IAEA, INDC(NDS)-0833, 2021). A site's number counts its element's sites in the structure's order.", "The isomer shift is against InSb, from the density at the nucleus by a straight line that is fitted to the measured shifts of 16 sites. In our tests that line put InSb itself at +0.47 mm/s, and not at zero. How well it ranks similar crystals hasn't been tested.", "Spin–orbit coupling is left out, which can move the gradients at and beside In and Sb. In our tests it moved some heavy elements' by next to nothing, and Bi's in Bi₂Se₃ by over half."], "values": {"sites": {"Sb1": {"isomer_shift_mm_per_s": -0.76, "quadrupole_coupling_mm_per_s": 10.18, "Vzz_1e21_V_per_m2": -23.2, "asymmetry": 0, "Vzz_axis": "along c"}, "Sb2": {"isomer_shift_mm_per_s": -0.9, "quadrupole_coupling_mm_per_s": 11.09, "Vzz_1e21_V_per_m2": -25.3, "asymmetry": 0, "Vzz_axis": "along c"}, "Sb3": {"isomer_shift_mm_per_s": 1.11, "quadrupole_coupling_mm_per_s": -4.33, "Vzz_1e21_V_per_m2": 9.87, "asymmetry": 0.6, "Vzz_axis": "at right angles to c"}}, "mean_isomer_shift_mm_per_s": 0.14}, "structure": {"cell": {"a": 4.567, "c": 11.655}, "sites": [["Sr", "2g", 0, 0.5, 0.2581], ["Pd", "1a", 0, 0, 0], ["Pd", "2g", 0, 0.5, 0.6271], ["In", "1b", 0.5, 0.5, 0], ["Sb", "1c", 0.5, 0.5, 0.5], ["Sb", "1d", 0, 0, 0.5], ["Sb", "2g", 0, 0.5, 0.8525]], "relaxed_in": "r²SCAN+rVV10", "starting_structure": "a calculated one from the Alexandria database"}, "ground_state": {"method": "r²SCAN+rVV10", "program": "dft", "energy_above_hull_meV_per_atom": 60, "magnetic_order": "none"}, "notes_on_the_results": {"notes": ["By Löwdin's projections, Sb1's valence shell holds 1.62 s and 3.38 p electrons, of which the p orbital along the axis of Vzz holds 1.31 electrons, and the two across it 1.04 each on average; Sb2's valence shell holds 1.63 s and 3.37 p electrons, of which the p orbital along the axis of Vzz holds 1.32 electrons, and the two across it 1.02 each on average; Sb3's valence shell holds 1.45 s and 3.61 p electrons, of which the p orbital along the axis of Vzz holds 1.11 electrons, and the two across it 1.25 each on average. These counts move charge from anions to cations, so they compare only between sites with like neighbours, and to about 0.03 electron. In our tests such counts followed large changes of a gradient, but not always those of about 10%. In a few test crystals an s electron was worth about −19 mm/s of shift, and a p electron +1."]}, "run_times": {"this_property": ["r²SCAN+rVV10 single point with electric field gradients, 2 runs (10 atoms): 23 s (768 k-points) and 32 s (1,620 k-points) on 16 vCPUs (AMD EPYC).", "r²SCAN+rVV10 single point (10 atoms, 384 k-points): 52 s on 4 vCPUs (AMD EPYC).", "Together these used 18 vCPU-minutes."]}}